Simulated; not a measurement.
{"formula": "Sc4Ag2GaAl", "space_group": "R-3m", "property": "orbital make-up of the electronic states", "method": {"name": "r²SCAN, with Löwdin's projections of the states", "program": "our DFT code", "known_error": "In our tests on 61 crystals, our DFT code and VASP agreed within 0.05 eV on a centre and 1 point on a share nine times in ten, but another choice of orbitals often changes a share by 10 to 60% of itself, and typically moves a centre by 0.1 eV, or by 0.3 for an early metal's d and 0.7 for a metal's p."}, "notes": ["Our DFT code projects the states on free atoms' orbitals, made orthogonal by Löwdin's method, and our own script averages over energy, so counts and shares are approximate.", "A shell's centre is the mean energy of the middle 80% of its filled states, over all its element's atoms, and its marks are the means around their 10% and 90% points. Its count includes its share of the bonds, so a formally empty shell has one too.", "Energies are from the Fermi level, and states are counted down to −12 eV, or −17 for Sc 3d, Ga 4s, Ga 4p and Al 3p. A shell may have gaps between its marks, so its centre is a mean and needn't be a level. Weight in a distant band can pull a mark far out, and the centre too.", "Densities of states are of both spins, and are converged to about 5%, except beside narrow peaks and in dips. Those at the Fermi level are averaged over about 0.1 eV, so beside a steep edge they take in its tail.", "The rest of the states lies in shells that aren't named, such as most elements' outer s, or in no orbital, as between the atoms. Most metals' empty p shells aren't projected on, so their neighbours' counts and shares take in part of that weight.", "The d shell of Sc is wide enough to take in part of the neighbours' states, so its weight in the filled states and at the Fermi level can be too high."], "structure": {"cell": {"a": 4.807, "c": 23.588}, "sites": [["Sc", "6c", 0, 0, 0.1222], ["Sc", "6c", 0, 0, 0.3729], ["Ag", "6c", 0, 0, 0.2438], ["Ga", "3a", 0, 0, 0], ["Al", "3b", 0, 0, 0.5]], "relaxed_in": "r²SCAN", "starting_structure": "a calculated one from the Alexandria database"}, "values": {"filled_shells": {"Sc 3d": {"electrons_per_atom": 1.8, "centre_eV": -1.79, "lower_mark_eV": -5.2, "upper_mark_eV": -0.3}, "Ag 4d": {"electrons_per_atom": 9.7, "centre_eV": -5.39, "lower_mark_eV": -5.6, "upper_mark_eV": -4.8}, "Ga 4s": {"electrons_per_atom": 1.3, "centre_eV": -6.48, "lower_mark_eV": -7.6, "upper_mark_eV": -3.6}, "Ga 4p": {"electrons_per_atom": 3.0, "centre_eV": -2.05, "lower_mark_eV": -4.7, "upper_mark_eV": -0.6}, "Al 3p": {"electrons_per_atom": 2.9, "centre_eV": -2.14, "lower_mark_eV": -5.0, "upper_mark_eV": -0.6}}, "states_at_the_fermi_level_per_eV_per_atom": 0.57, "mean_states_per_eV_per_atom_in_ranges_from_the_fermi_level": {"−1.5 to 0 eV": 0.61, "−0.3 to 0 eV": 0.49, "0 to 0.3 eV": 0.86, "0 to 1.5 eV": 0.95}, "shares_at_the_fermi_level_percent": {"Sc 3d": 79, "Ag 4d": 3, "Ga 4p": 3, "Al 3p": 3, "the rest": 12}, "states_at_the_fermi_level_per_eV_per_atom_of_its_element": {"Sc 3d": 0.91, "Ag 4d": 0.077, "Ga 4s": 0.005, "Ga 4p": 0.15, "Al 3p": 0.12}}, "ground_state": {"method": "r²SCAN", "program": "our DFT code", "energy_above_hull_meV_per_atom": 5, "magnetic_order": "none"}, "notes_on_the_results": {"notes": ["Within 1.5 eV of the Fermi level the density of states, per eV and atom and averaged over about 0.1 eV, is highest (1.31) at +1.00 eV. Within 1.5 eV of the Fermi level it is lowest (0.47) at −0.15 eV."]}, "run_times": {"this_property": ["Our DFT code, r²SCAN single point with density of states (8 atoms, 9×9×9 k-mesh, 16×16×16 k-mesh for the density of states): 20 s on 16 vCPUs (AMD EPYC)."]}}